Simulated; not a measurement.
{"formula": "Zr3Pd4P3", "space_group": "Pnma", "property": "optical response and colour of a metal", "method": {"name": "r²SCAN", "program": "dft", "known_error": "In our tests on 21 metals, its reflectance near 633 nm missed the measured one by 4 percentage points in the median, but by 19 to 28 in copper, TiN and AuAl₂, and in an earlier test by 38 in VN."}, "notes": ["The spectrum is that of independent particles, without local fields or spin–orbit coupling. The free electrons' damping isn't calculated, but taken as 0.1 eV. The transitions between bands are smeared by 0.1 eV, and their lifetimes, which would smooth peaks and dips, are left out.", "A reflectance is a flat surface's at normal incidence, and the colour is that of its mirror reflection in daylight. They and ε are means over polarisations. The film is free-standing and has that mean ε, and the sunlight is AM1.5G. The sphere is far smaller than the wavelength, and a value for a range is a mean over photon energy.", "The lowest plasmon is taken as the first energy at which ε₁ rises through zero with an ε₂ under 2, or under 5 if that zero is sharp. The strongest peak of energy loss can lie far higher. Over 8 eV ε₁ often grazes zero, so the plasmon can be many eV wide, and another zero could have counted. Its energy hasn't been tested against measurement."], "structure": {"cell": {"a": 16.462, "b": 3.832, "c": 10.026}, "sites": [["Zr", "4c", 0.0485, 0.25, 0.1168], ["Zr", "4c", 0.2394, 0.25, 0.9754], ["Zr", "4c", 0.439, 0.25, 0.0891], ["Pd", "4c", 0.0813, 0.25, 0.8168], ["Pd", "4c", 0.1284, 0.25, 0.382], ["Pd", "4c", 0.2935, 0.25, 0.2643], ["Pd", "4c", 0.3239, 0.25, 0.6885], ["P", "4c", 0.1775, 0.25, 0.61], ["P", "4c", 0.3858, 0.25, 0.4624], ["P", "4c", 0.4548, 0.25, 0.8194]], "relaxed_in": "r²SCAN", "starting_structure": "a measured one from the Crystallography Open Database"}, "values": {"unscreened_plasma_energy_of_free_electrons_eV": 1.74, "least_unscreened_plasma_energy_over_polarisations_eV": 1.54, "polarisation_of_plasmon_and_onset": "along c", "lowest_plasmon_eV": 18.99, "interband_onset_eV": null, "reflectance_percent": {"450 nm": 50, "550 nm": 51, "633 nm": 51, "650 nm": 51}, "permittivity_at_633_nm": {"ε1": 9.3, "ε2": 23}, "interband_ε2": {"0.5 eV": 40, "0.75 eV": 32, "1 eV": 28, "1.25 eV": 24, "1.5 eV": 23, "2 eV": 23, "3 eV": 17, "5 eV": 8.7}, "colour_CIELAB": {"L*": 77, "a*": 0, "b*": 1, "C*": 1}, "sunlight_absorbed_by_an_opaque_piece_percent": 48, "daylight_through_a_10_nm_film_percent": 20, "width_of_hyperbolic_range_eV": 0.0, "absorption_of_a_small_sphere_in_water_um2_per_um3": {"400 to 700 nm": 12, "700 to 1350 nm": 4.1}, "mean_interband_ε2_from_800_to_2500_nm": 29}, "ground_state": {"method": "r²SCAN", "program": "dft", "energy_above_hull_meV_per_atom": 0, "magnetic_order": "none"}, "notes_on_the_results": {"notes": ["The free electrons' plasma energy is 1.74 eV (1.5 along a, 1.8 along b and 1.9 along c). The plasmon is given for light polarised along c, where the crystal conducts best. That polarisation's ε₁ first rises through zero at 0.28 eV, but with an ε₂ of 44 that is too damped to count as a plasmon. The lowest zero that is sharp, or has little loss, is the plasmon at 18.99 eV.", "For light polarised along c, the ε₂ of the transitions between bands is already over 1 at 0.3 eV, the lowest energy that is looked at, so no onset is given. A clear window, in which it stays under 1 just above the plasmon, is looked for only where the plasmon lies under 5 eV.", "The absorption of a small sphere of it in water has no strong, clear peak between 0.5 and 5 eV, but rises to 50 μm² per μm³ by 5 eV. The sphere's plasmon needs ε₁ near −3.5 and a small ε₂.", "From 5.06 eV to 7.10 eV, ε₁ is negative for one polarisation and positive for another, and that is the widest of several such stretches. But to count as hyperbolic it has to be larger in size than ε₂ in both, and no such range is 0.05 eV wide. Within that stretch it comes nearest at 5.34 eV, where ε is 0.36 + 7.4i along a, 1.1 + 8.7i along b and −1.0 + 8.6i along c."]}, "run_times": {"this_property": ["r²SCAN single point with independent-particle optics (40 atoms, 96 k-points, 48-point k-mesh for the optics, 577 bands, k·p interpolation between the k-points): 3.5 min on 16 vCPUs (AMD EPYC)."]}}